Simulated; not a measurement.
{"formula": "YAgW2O8", "space_group": "P1", "property": "band gap", "method": {"name": "HSE06, without phonons or spin–orbit coupling, but for the values that name the coupling", "program": "dft", "known_error": "In our tests on 25 oxides of early transition metals to which it gave 2 to 4 eV, HSE06 missed the measured gap, mostly an edge of absorption, by 0.4 eV on average, and was usually too wide."}, "notes": ["HSE06's band edges were sought on its k-mesh, at points where the ground state's bands lie at or near their edges, and where its own levels pointed to a narrower gap. So a place that symmetry doesn't fix is usually taken from those bands, and is only rough.", "The change that spin–orbit coupling makes to the gap is from HSE06 made self-consistent with it.", "Coordinates of k are in the reciprocal axes of the conventional cell."], "caution": "The crystal's structure or ground state is in some doubt; see the notes after the results.", "structure": {"cell": {"a": 5.14, "b": 5.838, "c": 6.255, "alpha": 65.7, "beta": 67.66, "gamma": 88.08}, "sites": [["Ag", "1a", 0, 0, 0], ["Y", "1a", 0.5478, 0.5459, 0.9726], ["W", "1a", 0.2774, 0.9206, 0.439], ["W", "1a", 0.7574, 0.2698, 0.478], ["O", "1a", 0.1534, 0.2658, 0.2603], ["O", "1a", 0.2868, 0.7853, 0.2302], ["O", "1a", 0.3213, 0.6638, 0.697], ["O", "1a", 0.3839, 0.1296, 0.6436], ["O", "1a", 0.6364, 0.1254, 0.231], ["O", "1a", 0.7605, 0.5645, 0.222], ["O", "1a", 0.7901, 0.3734, 0.6964], ["O", "1a", 0.8691, 0.9063, 0.6406]], "relaxed_in": "r²SCAN", "starting_structure": "a calculated one from the Open Quantum Materials Database"}, "values": {"band_gap_eV": 3.49, "gap_type": "indirect", "valence_top_at": "zone-boundary point k = (0.5, 0, 0)", "conduction_bottom_at": "near k = (−0.23, 0.5, 0.26)", "least_direct_gap_eV": 3.64, "least_direct_gap_at": "near k = (−0.29, 0.43, 0.17)", "band_gap_with_spin_orbit_eV": 3.41, "least_direct_gap_with_spin_orbit_eV": 3.55}, "ground_state": {"method": "r²SCAN", "program": "dft", "energy_above_hull_meV_per_atom": 45, "band_gap_eV": 2.39, "band_gap_with_spin_orbit_eV": 2.31, "magnetic_order": "none"}, "notes_on_the_results": {"notes": ["The remaining notes are on the crystal's structure and ground state.", "The crystal's relaxation moved far from the starting structure.", "The crystal lies 45 meV per atom above another structure of this formula, one from the Materials Project in space group C2/m."]}, "run_times": {"this_property": ["HSE06 single point with band energies, 2 runs (12 atoms): 17 s (36 k-points, bands at 3 k-points) and 43 s (64 k-points, bands at 2 k-points) on 16 vCPUs (Intel Xeon).", "HSE06+SOC single point with band energies (12 atoms, 36 k-points, bands at 3 k-points): 3.4 min on 16 vCPUs (Intel Xeon).", "Together these used 71 vCPU-minutes."]}}